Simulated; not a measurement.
{"formula": "Sr2CaPt4Sn3", "space_group": "P-4m2", "property": "relaxed structure and formation energy", "method": {"name": "r²SCAN", "program": "our DFT code", "known_error": "On alloys and other crystals with few anions or none in our tests, it missed measured formation enthalpies by 0.05 eV per atom and volumes by 1.5% on average. Its competing phases and elements may have used any of our builds. Put on one zero, their energies agreed within 0.13 meV per atom in nine of ten, but about one magnetic run in fifty ended in another state."}, "notes": ["A learned potential took the relaxation's first steps, and DFT finished it. No distortion of lower symmetry was looked for, except any that an order of spins or orbitals brings, so the crystal may be unstable against one.", "The values with spin–orbit coupling rest on a further run, with no atom moved. All the others leave it out. In our tests on six compounds, our DFT code and VASP differed by 0.01 eV per atom on average in the coupling's effect on the formation energy.", "The hull is built from a list of measured and predicted phases of these elements, in the same method. Most of those were relaxed by a learned potential and then loosely by DFT, which in a few left the potential's cell as it was.", "In our tests the cohesive energies of 22 transition metals missed by 0.4 eV per atom on average, and a compound carries its elements' errors in proportion.", "The states at the Fermi level are averaged over about 0.1 eV.", "A label such as Pt1 counts that element's sites, in the structure's order.", "The formation energy is relative to fcc Sr (ferromagnetic in r²SCAN, unlike the real metal; the moments lower that metal by about 8 meV per Sr atom), fcc Ca, fcc Pt and grey Sn.", "Our list of phases has no other structure of this formula, so none was compared.", "r²SCAN puts grey tin, the reference for Sn, about 0.1 eV per atom too far below white tin, the metal (against the real difference in Mehl et al., arXiv:2010.07168). So a metal's formation energy can be about 0.1 eV too high for each Sn atom, as our fit to measured intermetallics also finds, with a wide scatter. That changes its energy above the hull only where elemental Sn is a competing phase."], "structure": {"cell": {"a": 4.643, "c": 11.085}, "sites": [["Sr", "2g", 0, 0.5, 0.2687], ["Ca", "1a", 0, 0, 0], ["Pt", "1c", 0.5, 0.5, 0.5], ["Pt", "1d", 0, 0, 0.5], ["Pt", "2g", 0, 0.5, 0.8575], ["Sn", "1b", 0.5, 0.5, 0], ["Sn", "2g", 0, 0.5, 0.6205]], "relaxed_in": "r²SCAN", "before_relaxation": {"source": "a calculated one from the Alexandria database", "space_group": "P-4m2", "cell": {"a": 4.688, "c": 11.136}, "sites": [["Sr", "2g", 0, 0.5, 0.2698], ["Ca", "1a", 0, 0, 0], ["Pt", "1c", 0.5, 0.5, 0.5], ["Pt", "1d", 0, 0, 0.5], ["Pt", "2g", 0, 0.5, 0.8579], ["Sn", "1b", 0.5, 0.5, 0], ["Sn", "2g", 0, 0.5, 0.62]]}}, "values": {"formation_energy_eV_per_atom": -0.882, "energy_above_hull_meV_per_atom": 57, "cohesive_energy_eV_per_atom": 4.7, "band_gap_eV": 0.0, "states_at_fermi_level_per_eV_per_atom": 0.51, "unenhanced_sommerfeld_coefficient_mJ_per_K2_per_mol_of_atoms": 1.2, "density_g_per_cm3": 9.39, "volume_Å3_per_atom": 23.9, "magnetic_order": "none", "formation_energy_with_spin_orbit_eV_per_atom": -0.847, "band_gap_with_spin_orbit_eV": 0.0, "states_at_fermi_level_with_spin_orbit_per_eV_per_atom": 0.51, "dimensions_of_bonding": 3, "is_polar": false, "nearest_neighbours_Å": {"Pt–Sn": 2.63, "Ca–Pt": 2.81, "Sr–Pt": 3.46}, "neighbours": {"Sr": "8 Pt (4 at 3.46 and 4 at 3.57 Å), 6 Sn (4 at 3.51 and 2 at 3.78 Å) and 2 Ca at 3.78 Å [1 more Sn at 3.90 Å]", "Ca": "4 Pt at 2.81 Å, 4 Sn at 3.28 Å and 4 Sr at 3.78 Å [distorted cuboctahedron]", "Pt1 and Pt2": "4 Sn at 2.68 Å, 4 Pt at 3.28 Å and 4 Sr at 3.46 Å", "Pt3": "3 Sn (1 at 2.63 and 2 at 2.81 Å), 2 Ca at 2.81 Å and 4 Sr at 3.57 Å", "Sn1": "4 Pt at 2.81 Å, 4 Ca at 3.28 Å and 4 Sr at 3.78 Å [distorted cuboctahedron]", "Sn2": "5 Pt (1 at 2.63 and 4 at 2.68 Å) and 4 Sr at 3.51 Å [1 more Sr at 3.90 Å]"}, "lowest_mixture_of_other_formulas": [{"formula": "SrPtSn", "space_group": "Pnma", "share_of_atoms": 0.45, "formation_energy_eV_per_atom": -0.934, "structure_is_from": "the Materials Project"}, {"formula": "SrPt2Sn2", "space_group": "P2_1/m", "share_of_atoms": 0.25, "formation_energy_eV_per_atom": -0.862, "structure_is_from": "OQMD"}, {"formula": "CaPt2", "space_group": "Fd-3m", "share_of_atoms": 0.15, "formation_energy_eV_per_atom": -1.024, "structure_is_from": "the Materials Project"}, {"formula": "CaPtSn", "space_group": "Pnma", "share_of_atoms": 0.15, "formation_energy_eV_per_atom": -1.0, "structure_is_from": "the Materials Project"}], "energy_above_that_mixture_meV_per_atom": 57}, "notes_on_the_results": {"notes": ["No lower state came from starting with parallel or opposed spins."]}, "run_times": {"relaxation_and_ground_state": ["The learned potential PET-MAD, first guess at the structure, which DFT may not use (10 atoms): 15 s on 4 vCPUs (AMD EPYC).", "Our DFT code, r²SCAN single point, 8 runs: from 11 s (10 atoms, 128 k-points, light settings) to 47 s (20 atoms, 64 k-points, spin-polarised, light settings) on 4 vCPUs (AMD EPYC), summing to 3.1 min.", "Our DFT code, r²SCAN single point, 2 runs (20 atoms, 64 k-points, spin-polarised, light settings): 24 to 28 s each on 16 vCPUs (AMD EPYC).", "Our DFT code, r²SCAN relaxation (10 atoms, 192 k-points, 5 steps): 18 s on 16 vCPUs (AMD EPYC).", "Our DFT code, r²SCAN single point with band energies (10 atoms, 196 k-points, bands at 93 k-points): 23 s on 16 vCPUs (AMD EPYC).", "Our DFT code, r²SCAN single point with density of states (10 atoms, 147 k-points, 1,176-point k-mesh for the density of states): 17 s on 16 vCPUs (AMD EPYC).", "Our DFT code, r²SCAN+SOC single point with density of states (10 atoms, 147 k-points, 1,176-point k-mesh for the density of states): 66 s on 16 vCPUs (AMD EPYC).", "Together these used 60 vCPU-minutes."]}}